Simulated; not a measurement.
{"formula": "CsLaFeS3", "space_group": "P2_1/m", "property": "refractive index and optical absorption", "method": {"name": "r²SCAN+rVV10 by independent particles, moved to HSE06's gap, without excitons, local fields, phonons or spin–orbit coupling", "program": "dft", "known_error": "We have no test on magnets, and in our tests on 54 other crystals with direct gaps over 1.2 eV, it missed the refractive index measured below the gap by 3% on average."}, "notes": ["HSE06 can open a false gap in a magnetic chalcogenide, pnictide or intermetallic compound of V, Cr, Fe, Co or Ni that is really a metal, or make a real gap far too wide: in one of our tests three times the measured one.", "The onsets share the error of HSE06's gap. In our tests on 44 magnetic insulators of 3d metals, HSE06 missed the measured gap, mostly an edge of absorption, by 0.7 eV on average, and was usually too wide.", "The remaining notes are on the crystal's structure and ground state.", "r²SCAN's large moments can open a gap in a chalcogenide or pnictide of Fe, Co or Ni that is really a metal, as FeSe is, though a real gap may also be over twice as wide.", "r²SCAN+rVV10 can choose the wrong magnetic order, or give one to a crystal that really has none.", "r²SCAN puts the magnetic metals Cr, Fe and Co too low in energy beside many of their compounds, so this crystal's energy above the hull may be too high."], "caution": "Some of these results are doubtful; see the notes after them.", "values": {"refractive_index_at_long_wavelengths": 2.11, "electronic_permittivity": 4.47, "refractive_index_at_589_nm": 2.34, "refractive_index_at_589_nm_by_polarisation": {"at 32° from a": 1.98, "at 45° from b": 2.21, "another way at 45° from b": 2.84}, "birefringence_at_long_wavelengths": 0.365, "birefringence_at_589_nm": 0.856, "abbe_number": null, "onset_of_direct_absorption_at_1_per_μm_eV": 2.37, "onset_above_band_gap_eV": 0.0, "onset_of_direct_absorption_at_10_per_μm_eV": 2.37, "direct_absorption_at_589_nm_per_μm": 0, "efficiency_of_an_ideal_solar_cell_0.5_μm_thick_by_direct_absorption_percent": 10.1}, "structure": {"cell": {"a": 9.642, "b": 4.123, "c": 9.612, "beta": 107.36}, "sites": [["Cs", "2e", 0.1933, 0.25, 0.2262], ["La", "2e", 0.6627, 0.25, 0.155], ["Fe", "2e", 0.0733, 0.25, 0.5897], ["S", "2e", 0.1252, 0.25, 0.8385], ["S", "2e", 0.5416, 0.25, 0.8458], ["S", "2e", 0.8305, 0.25, 0.4709]], "relaxed_in": "r²SCAN+rVV10", "starting_structure": "a calculated one from the Open Quantum Materials Database"}, "ground_state": {"method": "r²SCAN+rVV10", "program": "dft", "energy_above_hull_meV_per_atom": 68, "magnetic_order": "antiferromagnetic"}, "notes_on_the_results": {"notes": ["Every transition is moved up by 2.02 eV, which makes the least direct gap 2.37 eV, as in HSE06. That is also its band gap. The spectrum's run in the DFT code moved the transitions up by 1.90 eV, and our own script moved them from there to HSE06's direct gap, keeping their dipoles and finding the change in ε₁ by the Kramers–Kronig relation.", "The transition across r²SCAN+rVV10's least direct gap is weak: its Kane energy 2|p|²/m is 0.04 eV, as a mean over polarisations. The first transition at that point whose mean Kane energy is 1 eV or more lies 3.04 eV higher. But absorption is strong just above that gap, so the transition across the least direct gap doesn't describe the edge.", "Some polarisation reaches 1 per μm at 2.37 eV, and at 3.49 eV all of them do, a spread of 1.12 eV. The first polarisation lies at 38° from b and the last at 26° from a, 88° apart. In between, the strongest absorption falls back to 0.00 per μm, at 2.62 eV.", "Up to 9 eV, the mean ε₂, smoothed by 0.1 eV, has peaks of 3.5 at 2.4 eV, 2.3 at 3.5 eV, 1.9 at 4.2 eV and 4.5 at 6.6 eV.", "The mean index doesn't rise from 656 nm to 486, where it is 2.25 and 1.68, so it has no Abbe number.", "The mean indices, the absorption, its onsets and the efficiency are from n and k averaged over the three principal polarisations, whose permittivities are the eigenvalues of the complex tensor. The electronic permittivity is the mean of those eigenvalues in the static limit, and so needn't be the mean index squared.", "Sunlight (AM1.5G) offers 7.9 mA/cm² above the band gap of 2.37 eV, of which a film 500 nm thick on a mirror, with no reflection at its front, absorbs 5.3. With only the radiative loss of a perfect absorber with that gap, a film's efficiency would be 10.1%. That is as uncertain as the absorption near the edge.", "At photon energies where a polarisation has a negative ε₁ and an ε₂ under 0.05, it reflects light and hardly absorbs it, so its k counts as zero in the absorption, the onsets and the efficiency. That holds for a uniform film, and for these smeared lines, which have no far tails. Lines with tails could absorb much of that light, and so could a film of very fine grains, unless all three ε₁ are negative. Counting that k would raise the efficiency from 10.1 to 10.7%.", "The shift exceeds the gap that it corrects, so the strength of the absorption near the edge is uncertain. Where that absorption is strong, the index is uncertain too, even at long wavelengths. In a magnet one shift for all transitions is crude, and those within an ion's own shell, which colour many such crystals, are missing. Its magnetic order, with its orbitals, has less symmetry than the given structure, and so adds to any difference between polarisations. Domains, or warmth, would average that part out. r²SCAN+rVV10 misplaces the f levels of La, so the transitions from or to them are unreliable.", "The remaining notes are on the crystal's structure and ground state.", "In its magnetic order, a distortion shifts atoms by up to 0.07 Å, which is averaged out in the structure that is given."]}, "run_times": {"this_property": ["HSE06 single point with band energies (24 atoms, 12 k-points, bands at 6 k-points, spin-polarised): 69 s on 32 vCPUs (Intel Xeon).", "PBEsol+U single point (24 atoms, 4 k-points, spin-polarised): 43 s on 4 vCPUs (Intel Xeon).", "PBEsol+U single point (24 atoms, 4 k-points, spin-polarised): 8 s on 16 vCPUs (Intel Xeon).", "PBEsol+U search for the lowest filling of the orbitals (24 atoms, 4 k-points, spin-polarised, light settings): 7.6 min on 4 vCPUs (Intel Xeon).", "HSE06 single point with band energies (24 atoms, 12 k-points, bands at 6 k-points, spin-polarised): 19 min on 32 vCPUs (Intel Xeon).", "r²SCAN+rVV10 single point with independent-particle optics (24 atoms, 64 k-points, 303 bands, k·p interpolation between the k-points, spin-polarised): 7.0 min on 16 vCPUs (Intel Xeon).", "r²SCAN+rVV10 single point with independent-particle optics (24 atoms, 64 k-points, 1 k-point for the optics, 100 empty bands, spin-polarised): 2.5 min on 16 vCPUs (Intel Xeon).", "Together these used 14 vCPU-hours.", "Of these, the runs added for an absorption spectrum (methods run: r²SCAN+rVV10) used 2.6 vCPU-hours.", "A calculation may also rest on runs that weren't added for it."]}}